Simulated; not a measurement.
{"capacitor": "A film of wurtzite AlN (0001), 12 cation planes thick, at the polar bulk's lattice, between Ti-ended TiN(111) electrodes", "model": "It's a periodic stack at 0 K, which starts as one domain with abrupt, coherent interfaces, though the search may move their outermost anions. One slab of the electrode joins the film's top to the next image's bottom, which shorts the capacitor. The cell's area is 8.3 Å², each plane has 1 of the film's cations, and the electrodes are strained onto it. Unless a change is named, the film starts stoichiometric, in whole bilayers. Polarisation is counted from the flat, layered form's, so it points to the metal-polar face.", "method": "Plane-wave PAW DFT in VASP 6.6.1 at 520 eV, with 16 irreducible k-points, Gaussian smearing of 0.15 eV and no spin. For each face the learned potential PET-MAD proposed structures, from a basin-hopping search of the registry and the outermost atoms' places, at one orientation of the electrode. Where it found several low ones, they were ranked by three DFT steps each, in a film of 6 cation planes whose middle was held as in the bulk. The whole stack's atoms and its third cell vector were then relaxed in r²SCAN+rVV10, with PET-MAD proposing the steps. Every other method is a single point on that structure. A barrier is the distance from the Fermi level to the film's band edge, extrapolated to its outermost cations along the straight line of the electrostatic potential at its middle's atoms, whose slope is the field. In a polar (001) fluorite that line is fitted with a tail from each face, which falls to 31% a plane, so its field is the one that the middle would have without the faces' distortions. r²SCAN+rVV10's edges are those of a crystal that repeats the film's middle, on a Γ-centred mesh and without spin–orbit coupling. Each other method's edges are those, moved by its difference from r²SCAN+rVV10 in the bulk. r²SCAN+rVV10, PBEsol, LDA and RPBE, whose gaps are too small, are each self-consistent in the whole stack, as is TASK, whose gap is wider. The values with HSE06's edges keep r²SCAN+rVV10's potential and Fermi level in the stack. The polarisation is the Berry phase of the crystal that repeats the middle, and the displacement field adds the electrons' response to the film's field, by PBEsol's optical permittivity. A layer's offset is null where it lacks a fifth or more of the bulk's anions. A contact is a pair within 1.2 times the sum of its covalent radii, and isn't a bond where anions lie between two metals.", "known_errors": "These ideal interfaces miss our marks against measured ones, which are rough, oxidised and full of defects. Our 52 barriers with HSE06's edges are a mean of 0.6 eV (28%) off, counting three that we couldn't calculate as wholly wrong, and their changes between electrodes 0.47 eV (94%), with 71% of signs right. In GaN the Fermi level always came out too near the valence band, by up to 1.2 eV. In our own tests, HSE06 in the whole stack differed from its edges alone by a mean of 0.15 eV, and by up to 0.7 (25%). An electrode twice as thick moved two stacks' barriers by up to 0.07 eV (3%), and Quantum ESPRESSO matched VASP's PBEsol barriers to a mean of 0.01 eV (under 1%). The barriers' changes on switching also miss our mark. Eight are a mean of 0.7 eV (130%) from measured ones, which is worse than guessing no change. SrRuO₃'s screening length on BaTiO₃ is 2.1 and 3.4 times two measured ones. An electrode twice as thick moved two stacks' changes by 0.05 eV (14 and 10%). Faces of nearly the same energy can have very different barriers, and the search can miss a lower one. Between HfO₂, Hf₀.₅Zr₀.₅O₂ and ZrO₂ on one electrode, beyond the usual shift between those films, 30% of the barriers differed by over 0.25 eV (14% of their mean), and the worst by 2.5 eV, which can reverse the change on switching. So such a difference may come from the face that was found, and not from the film or electrode.", "numerical_checks": "The relaxation took 5 DFT points, and left a largest force of 0.028 eV/Å. A single point with spin ended with moments of up to 0.33 µB, on Ti, and an energy 0.018 eV a cell lower. A finer k-mesh moves PBEsol's barriers by up to 0.005 eV (0.1% of its gap), and the voltage across the film from 0.270 to 0.279 V (by 3%). Spin moves r²SCAN+rVV10's barriers by up to 0.197 eV (4.0% of its gap), and the voltage across the film from 0.376 to 0.205 V (by 46%).", "the_film's_bulk": {"lattice": "stress-free", "atoms_in_its_cell": 4, "that_cell's_r²SCAN+rVV10_edges_A": [3.101, 3.101, 4.968], "angles_deg": [90.0, 90.0, 120.0], "gaps_eV": {"r²SCAN+rVV10": 4.93, "PBEsol": 4.22, "LDA": 4.32, "RPBE": 4.34, "TASK": 6.01, "HSE06": 5.67}, "the_polar_phase's_r²SCAN+rVV10_polarisation_across_the_film_uC_per_cm2": 135.2, "its_PBEsol_optical_permittivity": 4.7}, "the_electrodes": {"crystal": "rock-salt TiN", "face": "Ti-ended TiN(111)", "r²SCAN+rVV10_bulk_a_b_c_A": [4.222, 4.222, 4.222], "principal_strains_to_fit_the_film_percent": [3.9, 3.9], "atomic_planes": 7, "atoms_in_its_first_plane": {"Ti": 1}}, "on_switching": {"about": "The downward state is the upward one inverted. Each polarity has its own lowest interfaces, so these include any change in their bonding or registry, which a real electrode may not follow. The effective screening length is ε₀ times the barrier's change over the displacement field's, and is negative where that bonding outweighs the imperfect screening.", "either_electrode": {"electron_barrier_with_the_polarisation_pointing_away_less_towards_it_eV": {"r²SCAN+rVV10": -0.38, "PBEsol": -0.27, "LDA": -0.25, "RPBE": -0.33, "TASK": -0.53, "the_methods_agree_in_sign": "yes", "PBEsol_on_a_finer_k-mesh": -0.28, "r²SCAN+rVV10_with_spin": -0.2}, "r²SCAN+rVV10_effective_screening_length_A": -0.012}}, "polarised_upwards": {"outcome": "It stays polar, with 100% of the bulk's polarisation across its middle.", "between_the_outermost_cation_planes_A": 27.38, "barriers_at_the_bottom_and_top_eV": {"HSE06's edges on r²SCAN+rVV10's line-up": {"for_electrons": [2.21, 2.58], "for_holes": [3.47, 3.09]}, "r²SCAN+rVV10": {"for_electrons": [2.11, 2.49], "for_holes": [2.82, 2.45]}, "PBEsol": {"for_electrons": [1.81, 2.08], "for_holes": [2.42, 2.15]}, "LDA": {"for_electrons": [1.93, 2.19], "for_holes": [2.4, 2.14]}, "RPBE": {"for_electrons": [1.85, 2.17], "for_holes": [2.5, 2.17]}, "TASK": {"for_electrons": [2.72, 3.25], "for_holes": [3.3, 2.76]}, "PBEsol_on_a_finer_k-mesh": {"for_electrons": [1.81, 2.09], "for_holes": [2.42, 2.14]}, "r²SCAN+rVV10_with_spin": {"for_electrons": [2.31, 2.52], "for_holes": [2.62, 2.42]}}, "upward_field_in_the_film_MV_per_cm": {"r²SCAN+rVV10": 1.4, "PBEsol": 1.0, "LDA": 0.9, "RPBE": 1.2, "TASK": 1.9}, "r²SCAN+rVV10_in_the_middle": {"upward_polarisation_of_its_structure_at_no_field_uC_per_cm2": 135.8, "upward_displacement_field_uC_per_cm2": 136.4, "strain_across_the_film_percent": 0.0}, "r²SCAN+rVV10_cation_planes_from_the_bottom": {"height_A": [0.0, 2.48, 4.97, 7.45, 9.94, 12.42, 14.91, 17.39, 19.88, 22.36, 24.85, 27.38], "cations'_offset_above_their_layer's_anions_A": [0.58, 0.59, 0.59, 0.59, 0.59, 0.59, 0.59, 0.59, 0.59, 0.59, 0.59, 0.63], "that_offset_in_the_bulk_A": [0.59, 0.59, 0.59, 0.59, 0.59, 0.59, 0.59, 0.59, 0.59, 0.59, 0.59, 0.59], "states_at_the_Fermi_level_per_eV_and_cation": [0.027, 0.0016, 0.00022, 2e-05, 1.5e-06, 3e-07, 5.8e-07, 3.3e-06, 2.5e-05, 0.00015, 0.0014, 0.0037], "cations'_mean_Bader_charge_e": [2.39, 2.4, 2.4, 2.4, 2.4, 2.4, 2.4, 2.4, 2.4, 2.4, 2.4, 1.46]}, "r²SCAN+rVV10_interfaces": {"bottom": {"outermost_cations_to_the_electrode's_first_plane_A": 2.62, "that_plane's_buckling_A": 0.0, "outermost_non-metals'_heights_beyond_those_cations_A": {"N": [0.58]}, "contacts_from_the_film_to_the_electrode": [{"pair": "N–Ti", "per_nm2": 12.0, "shortest_and_mean_A": [2.04, 2.04]}, {"pair": "Al–Ti", "per_nm2": 36.0, "shortest_and_mean_A": [3.17, 3.17]}], "Bader_charge_of_the_electrode's_nearer_half_e_per_nm2": 5.34, "outermost_non-metals'_mean_Bader_charges_e": {"N": -2.28}, "search": "PET-MAD relaxed 192 structures, and DFT tried 3. In J/m² over the chosen one they had 0.00, 0.07, 0.13 in r²SCAN+rVV10, roughly, and 0.00, 0.03, 0.15 on PET-MAD."}, "top": {"outermost_cations_to_the_electrode's_first_plane_A": 2.26, "that_plane's_buckling_A": 0.0, "outermost_non-metals'_heights_beyond_those_cations_A": {"N": [-0.63]}, "contacts_from_the_film_to_the_electrode": [{"pair": "Al–Ti", "per_nm2": 36.0, "shortest_and_mean_A": [2.88, 2.88]}], "the_film_is_reconstructed_here": "Its outermost cations lie up to 1.8 Å from the bulk's sites.", "Bader_charge_of_the_electrode's_nearer_half_e_per_nm2": 4.6, "outermost_non-metals'_mean_Bader_charges_e": {"N": -2.41}, "search": "PET-MAD relaxed 192 structures, and DFT tried 2. In J/m² over the chosen one they had 0.00, 0.14 in r²SCAN+rVV10, roughly, and 0.00, 0.27 on PET-MAD."}}, "r²SCAN+rVV10_structure": {"formula": "Al12N15Ti4", "cell_A": [[3.101, 0.0, 0.0], [-1.55, 2.685, 0.0], [-0.007, 1.797, 39.21]], "atoms_x_y_z_A": "Ti 0.00 1.78 -4.86; N 1.55 2.68 -3.65; Ti 1.54 0.90 -2.62; N 1.55 0.89 -0.58; Al 1.55 2.68 0.00; N 1.55 2.68 1.89; Al 1.55 0.89 2.48; N 1.55 0.90 4.38; Al 0.00 0.00 4.97; N 0.00 0.01 6.86; Al 1.55 0.90 7.45; N 1.55 0.90 9.35; Al 0.00 0.01 9.94; N 0.00 0.00 11.83; Al 1.55 0.90 12.42; N 1.55 0.90 14.32; Al 0.00 0.01 14.91; N 0.00 0.01 16.80; Al 1.55 0.90 17.39; N 1.55 0.90 19.29; Al 0.00 0.01 19.88; N 0.00 0.01 21.77; Al 1.55 0.90 22.36; N 1.55 0.90 24.26; Al 0.00 0.01 24.85; N 0.00 0.00 26.75; Al 0.01 1.79 27.38; Ti -1.54 2.68 29.64; N 1.55 0.89 30.76; Ti 0.00 1.79 31.92; N 3.10 0.00 33.14"}}, "notes_on_the_results": {"doubts": ["In this stack, spin moves r²SCAN+rVV10's barriers by up to 0.197 eV (4.0% of its gap), and the voltage across the film from 0.376 to 0.205 V (by 46%)."]}, "run_times": ["r²SCAN+rVV10 relaxation of the film's bulk crystal in VASP (4 atoms): 126 s on 32 vCPUs (AMD EPYC).", "r²SCAN+rVV10, PBEsol, LDA, RPBE, TASK band edges of the film's bulk crystal in VASP (4 atoms): 22 s on 32 vCPUs (AMD EPYC).", "HSE06 band edges of the film's bulk crystal in VASP (4 atoms): 49 s on 32 vCPUs (AMD EPYC).", "r²SCAN+rVV10 Berry phases and PBEsol optical permittivity of the film's bulk crystal in VASP (4 atoms): 206 s on 32 vCPUs (Intel Xeon).", "r²SCAN+rVV10 relaxation of an electrode's bulk crystal in VASP (8 atoms): 752 s on 16 vCPUs (AMD EPYC).", "search for an interface's structure with the learned potential PET-MAD, 2 runs (15 atoms): 55 to 58 s each on 32 vCPUs (AMD EPYC, Intel Xeon).", "first relaxation of a capacitor with the learned potential PET-MAD, 5 runs (19 to 31 atoms): 12 to 20 s each on 8 vCPUs (AMD EPYC, Intel Xeon).", "r²SCAN+rVV10 relaxation of a capacitor in VASP, with steps from PET-MAD, 5 runs (19 to 31 atoms): 182 to 526 s each on 32 vCPUs (AMD EPYC, Intel Xeon).", "r²SCAN+rVV10 single point of a capacitor in VASP, with Bader charges by critic2 (31 atoms): 145 s on 32 vCPUs (AMD EPYC).", "PBEsol, LDA, RPBE single points of a capacitor in VASP (31 atoms): 145 s on 32 vCPUs (AMD EPYC).", "PBEsol single point of a capacitor in VASP (31 atoms): 204 s on 32 vCPUs (AMD EPYC).", "r²SCAN+rVV10 single point of a capacitor with spin in VASP (31 atoms): 533 s on 32 vCPUs (AMD EPYC).", "TASK single point of a capacitor in VASP (31 atoms): 163 s on 32 vCPUs (AMD EPYC).", "r²SCAN+rVV10 band edges and Berry phase of a crystal that repeats the film's middle in VASP (4 atoms): 59 s on 32 vCPUs (AMD EPYC)."]}